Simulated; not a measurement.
{"formula": "La(SH)S", "space_group": "P2_1/m", "property": "electric field gradients and quadrupole couplings", "method": {"name": "r²SCAN", "program": "dft", "known_error": "In our tests on 74 crystals, 83 quadrupole couplings of various elements lay typically 10% from the measured ones, and within 25% four times in five, though small ones can be far off."}, "notes": ["The gradients are for atoms at rest. Vzz is the tensor's principal value of largest size. A coupling is the size of eQVzz/h, for the isotope's tabulated quadrupole moment Q (Stone, IAEA, INDC(NDS)-0833, 2021). A site's number counts its element's sites in the structure's order.", "Our tests had no ²H.", "The remaining notes are on the crystal's structure and ground state.", "The gap in r²SCAN is typically 20 to 30% too narrow, by our tests."], "caution": "Some of these results are doubtful; see the notes after them.", "structure": {"cell": {"a": 5.568, "b": 4.491, "c": 7.571, "beta": 108.72}, "sites": [["La", "2e", 0.1724, 0.25, 0.3165], ["H", "2e", 0.5123, 0.25, 0.9269], ["S", "2e", 0.7261, 0.25, 0.4329], ["S", "2e", 0.7584, 0.25, 0.9395]], "relaxed_in": "r²SCAN", "starting_structure": "a calculated one, made by putting other elements into a structure from the Materials Project or the Crystallography Open Database and relaxing it with the learned potential PET-OMat"}, "values": {"sites": {"La": {"Vzz_1e21_V_per_m2": -2.3, "asymmetry": 0.05, "Vzz_axis": "towards a neighbouring S", "isotope": "139La", "quadrupole_coupling_size_MHz": 11.4, "highest_NQR_line_MHz": 2.45}, "H": {"Vzz_1e21_V_per_m2": 2.23, "asymmetry": 0.01, "isotope": "2H", "quadrupole_coupling_size_MHz": 0.154, "highest_NQR_line_MHz": 0.116}, "S1": {"Vzz_1e21_V_per_m2": 0.54, "asymmetry": 0.93, "isotope": "33S", "quadrupole_coupling_size_MHz": 0.904, "highest_NQR_line_MHz": 0.513}, "S2": {"Vzz_1e21_V_per_m2": 15.6, "asymmetry": 0.0, "isotope": "33S", "quadrupole_coupling_size_MHz": 26.1, "highest_NQR_line_MHz": 13.1}}}, "ground_state": {"method": "r²SCAN", "program": "dft", "energy_above_hull_meV_per_atom": 6, "magnetic_order": "none"}, "notes_on_the_results": {"notes": ["Where the asymmetry is near 1, Vzz's sign and axis say little."]}, "run_times": {"this_property": ["r²SCAN single point with electric field gradients (8 atoms, 210 k-points): 15 s on 4 vCPUs (Intel Xeon)."]}}